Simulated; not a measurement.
{"formula": "Sc5Ni2Sn", "space_group": "I4/mcm", "property": "Bader charges", "method": {"name": "r²SCAN, with Bader's analysis of the density", "program": "our DFT code", "known_error": "In our tests on over 100 crystals, our DFT code's and VASP's mean charges of an element differed by 0.01 e in the median, and by about 0.3 e at most, in perchlorates, where our DFT code's match a calculation with all the electrons."}, "notes": ["A Bader charge is not an oxidation state: in a salt it's usually smaller, and in an alloy it also counts how the atoms share the space.", "Our own script averages the atoms' charges, and gives any maximum of the density on a bond between two like atoms of a non-metal or metalloid to those atoms.", "The values leave out spin–orbit coupling."], "caution": "Some of these results are doubtful; see the notes after them.", "values": {"mean_charges_e": null}, "structure": {"cell": {"a": 7.191, "c": 12.427}, "sites": [["Sc", "4c", 0, 0, 0], ["Sc", "16l", 0.159, 0.659, 0.1342], ["Ni", "8h", 0.3713, 0.8713, 0], ["Sn", "4a", 0, 0, 0.25]], "relaxed_in": "r²SCAN", "starting_structure": "a calculated one from the Alexandria database"}, "ground_state": {"method": "r²SCAN", "program": "our DFT code", "energy_above_hull_meV_per_atom": 31, "magnetic_order": "ferromagnetic", "kind_of_order_is_decided_in_this_method": false}, "notes_on_the_results": {"notes": ["A run for this analysis departs from the ground state's: a moment differs by 0.22 μB. So one of the two isn't converged, or they are in different states. For that reason its figures, which follow, don't count as the crystal's values.", "Bader charges, in e, as each element's mean: Sc +1.33, Ni −2.11 and Sn −2.42.", "The atoms' regions have mean volumes, in Å³, of: Sc 13.7, Ni 25.7 and Sn 40.7.", "The remaining notes are on the crystal's structure and ground state.", "The magnetic order is undecided, since the lowest states are too close to rank with confidence. DFT often gives a metal weak moments that the real one lacks, so this one's may not be real."]}, "run_times": {"this_property": ["Our DFT code, r²SCAN single point with Bader charges (16 atoms, 288 k-points, spin-polarised): 52 s on 16 vCPUs (AMD EPYC)."]}}